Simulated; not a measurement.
{"formula": "BeSiN2", "space_group": "Pna2_1", "property": "the elastic constants, and the bulk, shear and Young's moduli", "method": {"name": "small strains, starting from the crystal as relaxed in BLYP", "program": "our DFT code", "run_in": "BLYP", "as_run": ["Our DFT code strained the relaxed crystal, in BLYP."], "in_general": "The cell is strained slightly along each independent direction, its atoms are relaxed, and the elastic constants are read from the stresses, in the ground state's own method and magnetic order. The moduli are Hill's means for a dense polycrystal at 0 K. They say how a perfect crystal gives at first, and nothing of when it yields or breaks. Our DFT code, VASP or ABINIT gives the forces and stresses, and our own scripts fit the constants to them. Outside our DFT code they also relax the atoms, and they correct VASP's stress for its cutoff."}, "notes": ["Our DFT code strained the relaxed crystal, in BLYP."], "values": {"bulk_modulus_in_GPa": 211, "shear_modulus_in_GPa": 176, "Young's_modulus_in_GPa": 414}, "structure": {"cell": {"a": 5.028, "b": 5.809, "c": 4.732}, "sites": [["Be", "4a", 0.083, 0.1253, 0], ["Si", "4a", 0.0849, 0.6251, -0.0003], ["N", "4a", 0.085, 0.1282, 0.3796], ["N", "4a", 0.0788, 0.6221, 0.3737]], "relaxed_in": "BLYP", "starting_structure": "a measured one from the Crystallography Open Database"}, "notes_on_the_results": {"notes": ["Elastic constants in GPa (atoms relaxed under strains of about 1%, x along a and y in the plane of a and b): C₁₁ = 482, C₁₂ = 105, C₁₃ = 66.7, C₂₂ = 448, C₂₃ = 67.3, C₃₃ = 493, C₄₄ = 159, C₅₅ = 151, C₆₆ = 184.", "A polycrystal, by Hill's mean: bulk modulus 211 GPa, shear modulus 176 GPa, Young's modulus 414 GPa, Poisson's ratio 0.17."]}, "run_times": {"this_calculation": ["Our DFT code, BLYP relaxation in a fixed cell for the elastic constants, 6 runs (16 atoms, 150 k-points): from 8 s (5 steps) to 24 s (4 steps) on 16 vCPUs, summing to 79 s."]}}